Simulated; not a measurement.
{"formula": "Y6Sb2AsSe3", "space_group": "C2/m", "property": "relaxed structure and formation energy", "method": {"name": "r²SCAN+rVV10", "program": "dft"}, "notes": ["A learned potential took the relaxation's first steps, and DFT finished it. No distortion of lower symmetry was looked for, except any that an order of spins or orbitals brings, so the crystal may be unstable against one.", "The values with spin–orbit coupling rest on a further run, with no atom moved. All the others leave it out.", "The hull is built from a list of measured and predicted phases of these elements, in the same method. Most of those were relaxed by a learned potential and then loosely by DFT, which in a few left the potential's cell as it was.", "In our tests the cohesive energies of 22 transition metals missed by 0.4 eV per atom on average, and a compound carries its elements' errors in proportion.", "The states at the Fermi level are averaged over about 0.1 eV.", "A label such as Y1 counts that element's sites, in the structure's order.", "The formation energy is relative to hcp Y (ferromagnetic in r²SCAN+rVV10, unlike the real metal; the moments lower that metal by about 40 meV per Y atom), rhombohedral Sb, grey As and trigonal Se.", "Our list of phases has no other structure of this formula, so none was compared."], "values": {"formation_energy_eV_per_atom": -1.812, "energy_above_hull_meV_per_atom": 19, "cohesive_energy_eV_per_atom": 5.38, "band_gap_eV": 0.0, "states_at_fermi_level_per_eV_per_atom": 0.34, "unenhanced_sommerfeld_coefficient_mJ_per_K2_per_mol_of_atoms": 0.8, "density_g_per_cm3": 5.84, "volume_Å3_per_atom": 25.78, "magnetic_order": "none", "formation_energy_with_spin_orbit_eV_per_atom": -1.812, "band_gap_with_spin_orbit_eV": 0.0, "states_at_fermi_level_with_spin_orbit_per_eV_per_atom": 0.34, "dimensions_of_bonding": 3, "is_polar": false, "nearest_neighbours_Å": {"Y–As": 2.85, "Y–Se": 2.88, "Y–Sb": 3.0}, "neighbours": {"Y1": "1 As at 2.85 Å, 3 Se (2 at 2.91 and 1 at 3.04 Å) and 2 Sb at 3.00 Å [YAsSe₃, with angles of 88, 92, 93 and 178°]", "Y2": "3 Se (1 at 2.88 and 2 at 2.91 Å) and 3 Sb (2 at 3.00 and 1 at 3.03 Å)", "Y3": "2 As at 2.88 Å, 3 Se (1 at 2.95 and 2 at 3.02 Å) and 1 Sb at 3.01 Å", "Sb": "6 Y (4 at 3.00, 1 at 3.01 and 1 at 3.03 Å) [octahedron, angles 86 to 92°]", "As": "6 Y (2 at 2.85 and 4 at 2.88 Å) [AsY₆ octahedron]", "Se1": "6 Y (2 at 2.88 and 4 at 3.02 Å) [SeY₆ octahedron]", "Se2": "6 Y (4 at 2.91, 1 at 2.95 and 1 at 3.04 Å) [SeY₆ octahedron, angles 86 to 93°]"}, "shortest_distances_of_other_pairs_Å": {"Y–Y": 3.98}, "lowest_mixture_of_other_formulas": [{"formula": "Y3AsSe2", "space_group": "Immm", "share_of_atoms": 0.5, "formation_energy_eV_per_atom": -2.027, "structure_is_from": "Alexandria"}, {"formula": "Y3Sb2Se", "space_group": "Immm", "share_of_atoms": 0.5, "formation_energy_eV_per_atom": -1.634, "structure_is_from": "OQMD"}], "energy_above_that_mixture_meV_per_atom": 19}, "structure": {"cell": {"a": 18.203, "b": 4.175, "c": 8.349, "beta": 102.81}, "sites": [["Y", "4i", 0.1605, 0, 0.0732], ["Y", "4i", 0.1622, 0, 0.59], ["Y", "4i", 0.4977, 0, 0.2371], ["Sb", "4i", 0.3328, 0, 0.6657], ["As", "2a", 0, 0, 0], ["Se", "2c", 0, 0, 0.5], ["Se", "4i", 0.3315, 0, 0.1646]], "relaxed_in": "r²SCAN+rVV10", "before_relaxation": {"source": "a calculated one from the Alexandria database", "space_group": "C2/m", "cell": {"a": 18.326, "b": 4.198, "c": 8.402, "beta": 102.97}, "sites": [["Y", "4i", 0.1606, 0, 0.0733], ["Y", "4i", 0.162, 0, 0.5907], ["Y", "4i", 0.4976, 0, 0.2364], ["Sb", "4i", 0.3327, 0, 0.6652], ["As", "2a", 0, 0, 0], ["Se", "2c", 0, 0, 0.5], ["Se", "4i", 0.3316, 0, 0.1643]]}}, "notes_on_the_results": {"notes": ["Through its 1 As and 3 Se, Y1 shares edges with 5 Y, and corners with 10 Y (Y–As/Se–Y 91 to 180°). Through its 3 Se, Y2 shares edges with 3 Y, and corners with 9 Y (Y–Se–Y 92 to 180°). Through its 2 As and 3 Se, Y3 shares edges with 8 Y, and corners with 9 Y (Y–As/Se–Y 91 to 180°). That count leaves out Sb.", "No lower state came from starting with parallel spins."], "on_the_method": {"known_error": "On compounds with a large volume per atom in our tests, it missed measured formation enthalpies by 0.06 eV per atom and volumes by 1.7% on average. Its competing phases and elements may have used any of our builds. Put on one zero, their energies agreed within 0.13 meV per atom in nine of ten, but about one magnetic run in fifty ended in another state."}}, "run_times": {"relaxation_and_ground_state": ["The learned potential PET-MAD, first guess at the structure, which DFT may not use (12 atoms): 11 s on 4 vCPUs (AMD EPYC).", "r²SCAN+rVV10 single point (12 atoms, 36 k-points, spin-polarised): 20 s on 4 vCPUs (AMD EPYC).", "r²SCAN+rVV10 single point, 4 runs (12 atoms): from 7 s (120 k-points, light settings) to 13 s (288 k-points) on 16 vCPUs (AMD EPYC), summing to 41 s.", "r²SCAN+rVV10 relaxation (12 atoms, 144 k-points, 5 steps): 18 s on 16 vCPUs (AMD EPYC).", "r²SCAN+rVV10 single point with band energies (12 atoms, 160 k-points, bands at 225 k-points): 22 s on 16 vCPUs (AMD EPYC).", "r²SCAN+rVV10 single point with density of states (12 atoms, 80 k-points, 640-point k-mesh for the density of states): 18 s on 16 vCPUs (AMD EPYC).", "r²SCAN+rVV10+SOC single point with density of states (12 atoms, 80 k-points, 640-point k-mesh for the density of states): 62 s on 16 vCPUs (AMD EPYC).", "Together these used 45 vCPU-minutes."]}}